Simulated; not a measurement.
{"formula": "Pb2MoO5", "space_group": "C2/m", "property": "spin–orbit splittings at the band edges", "method": {"name": "r²SCAN with spin–orbit coupling", "program": "dft", "known_error": "In our tests on 11 semiconductors with no atom heavier than tellurium, r²SCAN's split-off energies were typically 5% under the measured ones (in Carrier and Wei, arXiv:cond-mat/0403409), while its gaps are usually too narrow, and its spin splittings have had only one test against measurement (Sakano et al., arXiv:1205.3005)."}, "notes": ["The bands, and so the gap, were made self-consistent with spin–orbit coupling, with no atom moved.", "The crystal has an inversion, which with time reversal keeps every level twofold, so no band's spins are split.", "Coordinates of k are in the reciprocal axes of the conventional cell.", "The remaining notes are on the crystal's structure and ground state.", "In a wide-gap oxide of Ti, V, Nb, Ta, Mo or W, the gap in r²SCAN is typically 0 to 15% below the measured edge of absorption, by our tests."], "values": {"r²SCAN_gap_without_the_coupling_eV": 3.11, "r²SCAN_gap_with_the_coupling_eV": 3.06, "valence_top_at": "near k = (0, 0.47, 0)", "conduction_bottom_at": "zone-boundary point k = (1, 0, −0.5)", "valence_spin_splitting_meV": 0, "valence_spin_splitting_coefficient_α_eV_Å": 0, "conduction_spin_splitting_meV": 0, "conduction_spin_splitting_coefficient_α_eV_Å": 0}, "measured": ["Measured: band gap 4.25 eV (single crystal, optical absorption edge)."], "structure": {"cell": {"a": 14.26, "b": 5.818, "c": 7.358, "beta": 113.52}, "sites": [["Pb", "4i", 0.0122, 0, 0.2545], ["Pb", "4i", 0.364, 0, 0.8868], ["Mo", "4i", 0.3312, 0, 0.3395], ["O", "4g", 0, 0.247, 0], ["O", "4i", 0.2008, 0, 0.3031], ["O", "4i", 0.4102, 0, 0.599], ["O", "8j", 0.1449, 0.2578, 0.7795]], "relaxed_in": "r²SCAN", "starting_structure": "a measured one from the Crystallography Open Database"}, "ground_state": {"method": "r²SCAN", "program": "dft", "energy_above_hull_meV_per_atom": 0, "magnetic_order": "none"}, "notes_on_the_results": {"notes": ["Without the coupling, neither edge is a threefold level that lies clear of the other bands, so no split-off energy is given."]}, "run_times": {"this_property": ["r²SCAN+SOC single point with band energies (16 atoms, 36 k-points, with a search for the band edges over many further k-points): 14 s on 16 vCPUs (AMD EPYC)."]}}